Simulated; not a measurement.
{"what": "Modifying a surface, as before an etch: added HF, on hydroxylated rutile SnO₂(110), with 4.7 terminal OH and 4.7 bridging OH per nm²", "coverage": "2 HF molecules in the cell, which is 1.6 per nm², or 1/3 for each (1×1) cell of the unreconstructed face", "series": "The coverage changes, through 1, 2, 4, 6 and 8 in the cell.", "method": "Plane-wave PAW DFT in our DFT code, with a smooth cutoff centred on 570 eV, a Γ-centred 2×2 mesh, a dipole correction, and Gaussian smearing of 0.02 eV, extrapolated to zero. Slabs and gases were relaxed in r²SCAN+rVV10. RPBE, rev-vdW-DF2 and HSE06 are single points on the r²SCAN+rVV10 structures and lattice, and of those only rev-vdW-DF2 has dispersion. The cell keeps the untreated lattice, so a modified layer can be strained. Energies have no zero-point, thermal or spin–orbit terms, and none is a barrier. Each slab's energy had a search for lower electronic states, spin-polarised ones included (a lighter one in HSE06). Each gas is the lowest of a few shapes, in each functional's own lowest spin, which needn't be the measured ground state.", "starting_surface": "Sn₄₈H₂₄O₁₀₈, over 128.8 Å². The slab was cut from the bulk crystal, with 4 trilayers, of which the lowest 2 are held. Water was split on it, at places that were sought with the learned potential PET-MAD and ranked in r²SCAN+rVV10. Its back has the same ending, which is held too. Binding on this face changes with the number of layers. On the bare slab, split water is bound about 0.1 eV (6%) more weakly than with five or six.", "search": "Basin hopping with short anneals, on the learned potentials PET-MAD-XS and PET-MAD-S (1.6), which have no spin, tried 4,494 structures, with the added atoms on the surface, in its bonds and beneath it. The lowest structures with other added elements were also tried here, first on a learned potential. The surface's own atoms could move, but none was added or lost. A structure didn't count if a molecule had come off (but for a hydride that hydrogen bonds hold), if two like added atoms had bonded, if one lay among the held atoms, or if it stood over 6 Å above the starting top. DFT calculated 16 of them and relaxed 13, with PET-MAD-S choosing the optimiser's steps. The lowest in this cell needn't be the real surface's form, nor one that it can reach.", "known_errors": "This surface's values haven't been checked against measurements. On elemental metals, r²SCAN+rVV10 overbound 14 measured adatoms by a mean 12% of their bonds (0.41 eV), and RPBE erred by 5%. Against nine measured enthalpies of reactions among main-group gases, the bare electronic energies were off by a mean 2% (0.16 eV) in r²SCAN+rVV10, 8% in RPBE, 5% in rev-vdW-DF2 and 2% in HSE06. Against four of tungsten's fluorides, which also lack spin–orbit coupling, r²SCAN+rVV10 overbound by a mean 7% (0.9 eV). Removal energies haven't been checked against measurements, and aren't etch rates. They can jump by several eV between coverages, with how well the hole heals. Of about 1,600 whose remaining atoms another calculation also reached, a fifth were over 10% lower with the rest in its lowest known form. RPBE's removal energies can be far below the others'. In one test each on Si, TiN and HfO₂, relaxing the slabs in RPBE at its own volume raised them by 1, 5 and 19% (up to 0.65 eV), which closed under a fifth of that difference. A second search, twice as hard and from another seed, ended over 0.05 eV a cell above or below the first in 3 of 78 plain overlayers, and in 33 of 76 rebuilt layers. Those 33 differed by a median 3% of the mean reaction energy (0.04 eV), and four by over 10%. On the same structures and one k-point, VASP differed from our DFT code by a mean 0.7% in both 173 reaction energies (0.01 eV) and 100 removal energies (0.03 eV).", "lowest_structure_in_r²SCAN+rVV10": "The added atoms lie on the surface, and break none of its back bonds. Still whole: 0 of the 2 HF. Formed, and still on the surface: 2 H₂O.", "reaction_energies_eV (negative is downhill)": [{"reaction": "HF(g) → HF(surface, split or whole)", "mean_from_the_starting_surface": {"r²SCAN+rVV10": -1.01, "RPBE": -0.67, "rev-vdW-DF2": -0.87, "HSE06": -0.89}, "methods_on_its_sign": "they agree", "mean_from_1_to_2_in_the_cell": {"r²SCAN+rVV10": -1.07, "RPBE": -0.76, "rev-vdW-DF2": -0.95, "HSE06": -0.98}}], "taking_off_an_atom": {"about": "The energy to take one atom of the surface into the gas, alone or with ligands from within 5 Å. PET-MAD-S ranked up to 12 unlike atoms that have enough within that reach, mostly with only their own and the nearest others, and DFT relaxed what the easiest of those left behind. That had no further search, so each value is an upper bound on its reaction's energy in this cell. A lone atom was taken from a modified site. Bonds and moves are net changes, since a like atom can drop into the hole. Only these products were tried.", "from_this_surface": [{"leaves_as": "H₂O(g)", "its_unpaired_electrons_in_r²SCAN+rVV10": 0, "energy_eV": {"r²SCAN+rVV10": 0.82, "RPBE": 0.41, "rev-vdW-DF2": 0.73, "HSE06": 0.69}, "methods_on_the_sign": "they agree", "its_ligands": "It had 2 of its 2 ligands already.", "atoms_tried": 12, "largest_move_of_the_rest_Å": 0.78}]}, "the_modified_layer": {"about": "All in r²SCAN+rVV10, as means over each group. For the surface's own atoms, two numbers are the values before and after the modification. Bonds are judged by distance. A back bond joins two of the starting surface's atoms, other than H and terminal groups, and counts as broken once it's 25% longer or another atom has gone into it. ICOHP (more negative for a stronger covalent bond, and not a bond energy) and the bond order ICOBI come from our DFT code's own, still provisional projection, and compare only between bonds of the same elements. Bader's charges are left out where their basins are in doubt. Löwdin's depend on the projection, and show only trends.", "added_atoms": [{"atoms": "2 F, bonded to 1 Sn", "height_over_those_Å": 1.97, "Bader_charge_e": -0.76, "Löwdin_charge_e": -0.54, "F–Sn": {"length_Å": 1.976, "ICOHP_eV": -5.07, "ICOBI": 0.46}}, {"atoms": "2 H, bonded to 1 O", "height_over_those_Å": 0.41, "Bader_charge_e": 0.61, "Löwdin_charge_e": 0.43, "H–O": {"length_Å": 0.966, "ICOHP_eV": -9.24, "ICOBI": 0.79}}], "lowest_and_highest_added_atom_over_the_starting_top_Å": [-0.42, 1.65], "mean_distance_to_the_nearest_like_added_atom_Å": {"H": 2.71, "F": 3.33}, "the_surface's_atoms": [{"atoms": "1 O, bonded to 1 H of the added atoms", "rise_Å": 1.46, "Bader_charge_e": [-1.24, -1.23], "change_of_Löwdin_charge_e": 0.11}, {"atoms": "1 lifted O, bonded to 1 H of the added atoms", "rise_Å": 1.53, "Bader_charge_e": [-1.24, -1.23], "change_of_Löwdin_charge_e": 0.1}, {"atoms": "2 Sn, bonded to 1 F of the added atoms", "rise_Å": 0.0, "Bader_charge_e": [2.6, 2.65], "change_of_Löwdin_charge_e": 0.06, "back_bonds_an_atom": {"before": 5.0, "kept": 5.0}, "kept_back_bonds": {"to": "O", "length_Å": [2.078, 2.067], "ICOHP_eV": [-4.54, -4.66], "ICOBI": [0.476, 0.49]}}], "broken_back_bonds_in_the_cell": 0, "held_by_hydrogen_bonds_alone": {"H₂O": 2}}, "levels_eV": {"about": "The edges are the highest filled and lowest empty levels on the mesh, from the vacuum over the top face. The whole slab's are often states of its untreated back, so the upper half's take only levels with a third or more of their weight above about the starting slab's middle, and can jump by 1 eV or more as a level crosses that share. They are a thin slab's, which may be surface states, and aren't the bulk's ionisation energy or electron affinity.", "edges": {"r²SCAN+rVV10": {"before": {"whole_slab": [-7.49, -5.21], "upper_half": [-7.49, -5.21]}, "after": {"whole_slab": [-7.39, -5.12], "upper_half": [-7.4, -5.12]}}, "HSE06": {"before": {"whole_slab": [-8.39, -5.0], "upper_half": [-8.39, -5.0]}, "after": {"whole_slab": [-8.3, -4.93], "upper_half": [-8.3, -4.93]}}}, "rise_of_the_vacuum_level_over_the_held_atoms'_potential": {"r²SCAN+rVV10": -0.08, "RPBE": -0.08, "rev-vdW-DF2": -0.08, "HSE06": -0.07}}, "other_structures": {"others_that_r²SCAN+rVV10_relaxed_to_within_0.01_to_0.2_eV_a_cell": 4, "some_with_other_sites_or_bonds (which needn't be the next lowest)": [{"r²SCAN+rVV10_energy_above_this_one_eV_a_cell": 0.29, "added_atoms": "1 F bonded to 1 H; 1 F bonded to 1 Sn; 1 H bonded to 1 F; 1 H bonded to 1 O. Broken bonds of the surface's own: 0."}, {"r²SCAN+rVV10_energy_above_this_one_eV_a_cell": 0.42, "added_atoms": "2 H bonded to 1 O; 1 F bonded to 1 Sn; 1 F bonded to 2 Sn. Broken bonds of the surface's own: 2."}]}, "structure": {"about": "Relaxed in r²SCAN+rVV10, in Cartesian Å, and without its 126 deepest atoms.", "cell": [[11.709, 0.0, 0.0], [4.018, 10.997, 0.0], [0.0, 0.0, 34.0]], "added": ["H 7.83 4.00 18.55", "H 10.00 5.59 18.18", "F 9.78 2.79 16.49", "F 12.49 4.73 16.48"], "others": ["O 8.51 4.37 17.99", "O 10.79 6.08 17.92", "H 11.41 5.42 17.56", "H 8.96 3.62 17.53", "H 2.61 6.23 16.93", "H 7.77 9.92 16.90", "H 5.08 8.08 16.87", "H 6.16 0.74 16.83", "H 10.61 6.91 16.68", "H 8.04 5.14 16.65", "O 6.75 1.41 16.47", "O 3.09 6.94 16.47", "O 5.65 8.75 16.45", "O 8.29 10.61 16.45", "H 13.71 8.33 16.23", "H 4.62 10.15 16.20", "H 3.22 0.99 16.20", "H 5.84 2.79 16.20", "O 13.18 9.07 15.81", "O 5.31 3.56 15.80", "O 4.09 10.89 15.78", "O 2.70 1.73 15.78", "O 10.44 7.38 15.78", "O 7.81 5.56 15.78", "O 10.61 9.97 14.62", "O 9.20 0.77 14.61", "O 5.34 6.28 14.60", "O 2.76 4.45 14.59", "O 7.97 8.14 14.59", "O 11.85 2.61 14.58", "Sn 7.13 0.98 14.54", "Sn 9.78 2.76 14.52", "Sn 12.40 4.60 14.51", "Sn 3.28 6.46 14.51", "Sn 5.90 8.29 14.50", "O 10.33 4.76 14.50", "Sn 8.53 10.13 14.50", "Sn 11.76 8.28 14.47", "Sn 9.15 6.46 14.46", "Sn 6.53 4.62 14.45", "Sn 14.39 10.11 14.43", "Sn 1.30 0.93 14.43", "Sn 3.92 2.77 14.42", "O 7.74 2.97 14.41", "O 12.91 6.58 14.36", "O 3.84 8.44 14.27", "O 6.47 10.27 14.26", "O 5.07 1.11 14.25", "O 7.82 5.58 13.17", "O 10.42 7.42 13.17", "O 13.02 9.26 13.16", "O 5.19 3.77 13.15", "O 11.62 0.12 13.15", "O 2.54 1.96 13.15"]}, "run_times": ["r²SCAN+rVV10 relaxation of the starting surface in our DFT code, with other functionals' single points (180 atoms): 3,320 s on 16 vCPUs (Intel Xeon).", "r²SCAN+rVV10 relaxations of a gas in our DFT code, with other functionals' single points, 2 runs (2 to 3 atoms): 800 to 1,851 s each on 8 vCPUs (AMD EPYC).", "relaxations with the treatment undone, on the learned potential PET-MAD-S (1.6): 152 s on 16 vCPUs (Intel Xeon).", "HSE06 single points in our DFT code, from r²SCAN+rVV10's states, 2 runs (180 to 181 atoms): 2,795 to 7,393 s each on 32 vCPUs (AMD EPYC 9755, Intel Xeon).", "basin hopping on the learned potentials PET-MAD-XS and PET-MAD-S (1.6), 2 runs (184 atoms): 3,388 to 3,719 s each on 16 vCPUs (AMD EPYC, Intel Xeon).", "r²SCAN+rVV10 relaxations of a coverage's candidates in our DFT code, with other functionals' single points (184 atoms): 5,378 s on 16 vCPUs (Intel Xeon).", "relaxations with a learned potential, and not DFT (184 atoms): 3 s on one shared H100.", "r²SCAN+rVV10 relaxations of the surfaces that products leave behind, in our DFT code, with other functionals' single points (181 atoms): 2,083 s on 16 vCPUs (AMD EPYC)."]}